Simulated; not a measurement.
{"formula": "Cu2FeO4", "space_group": "I4_1/amd", "property": "relaxed structure and formation energy", "method": {"name": "r²SCAN+U (U = 2.5 eV on Fe)", "program": "dft", "known_error": "On oxides and halides with a U in our tests, it missed measured formation enthalpies by 0.03 eV per atom and volumes by 1% on average. Its competing phases and elements may have used any of our builds. Put on one zero, their energies agreed within 0.13 meV per atom in nine of ten, but about one magnetic run in fifty ended in another state."}, "notes": ["A learned potential took the relaxation's first steps, and DFT finished it. No distortion of lower symmetry was looked for, except any that an order of spins or orbitals brings, so the crystal may be unstable against one.", "The hull is built from a list of measured and predicted phases of these elements, in the same method. Most of those were relaxed by a learned potential and then loosely by DFT, which in a few left the potential's cell as it was.", "The energies of the metals with a U, and of O₂, F₂ and Cl₂, each have a shift that is fitted to measured formation enthalpies.", "The states at the Fermi level are averaged over about 0.1 eV.", "The formation energy is relative to fcc Cu, Fe's fitted energy and O₂'s fitted energy.", "Our list of phases has no other structure of this formula, so none was compared.", "r²SCAN binds monovalent Cu in oxides too weakly against divalent Cu and the metal, by about 0.1 eV for each Cu atom in our test against measurement. So it makes Cu₂O unstable against CuO and Cu, though the real one is stable.", "r²SCAN+U can choose the wrong magnetic order, or give one to a crystal that really has none."], "caution": "Some of these results are doubtful; see the notes after them.", "structure": {"origin_choice": 2, "cell": {"a": 5.51, "c": 10.162}, "sites": [["Cu", "8c", 0, 0, 0], ["Fe", "4b", 0, 0.25, 0.375], ["O", "16h", 0, 0.0202, 0.74]], "relaxed_in": "r²SCAN+U (U = 2.5 eV on Fe)", "before_relaxation": {"source": "a calculated one from the Alexandria database", "space_group": "I4_1/amd", "origin_choice": 2, "cell": {"a": 5.559, "c": 10.615}, "sites": [["Cu", "8c", 0, 0, 0], ["Fe", "4b", 0, 0.25, 0.375], ["O", "16h", 0, 0.0207, 0.736]]}}, "values": {"formation_energy_eV_per_atom": -1.041, "energy_above_hull_meV_per_atom": 65, "band_gap_eV": 0.0, "states_at_fermi_level_per_eV_per_atom": 0.44, "unenhanced_sommerfeld_coefficient_mJ_per_K2_per_mol_of_atoms": 1.04, "density_g_per_cm3": 5.32, "volume_Å3_per_atom": 11.02, "magnetic_order": "ferrimagnetic", "kind_of_order_is_decided_in_this_method": true, "net_moment_μB_per_formula_unit": 4.0, "dimensions_of_bonding": 3, "is_polar": false, "nearest_neighbours_Å": {"Cu–O": 1.87, "Fe–O": 1.89}, "neighbours": {"Cu": "6 O (4 at 1.87 and 2 at 2.64 Å) [CuO₄ square, angles 85 to 95°]", "Fe": "4 O at 1.89 Å [FeO₄ tetrahedron, angles 104 to 112°]", "O": "3 Cu (2 at 1.87 and 1 at 2.64 Å) and 1 Fe at 1.89 Å"}, "shortest_distances_of_other_pairs_Å": {"Cu–Cu": 2.75, "Cu–Fe": 3.33, "Fe–Fe": 3.75}, "lowest_mixture_of_other_formulas": [{"formula": "Cu3O4", "space_group": "P2_1/c", "share_of_atoms": 0.5, "formation_energy_eV_per_atom": -0.753, "structure_is_by_analogy": true}, {"formula": "Fe2O3", "space_group": "R-3c", "share_of_atoms": 0.357, "formation_energy_eV_per_atom": -1.703, "structure_is_from": "the Materials Project"}, {"formula": "CuO", "space_group": "C2/c", "share_of_atoms": 0.143, "formation_energy_eV_per_atom": -0.845, "structure_is_from": "the Materials Project"}], "energy_above_that_mixture_meV_per_atom": 65}, "notes_on_the_results": {"notes": ["Through its 6 O, Cu shares edges with 6 Cu, and corners with 6 Fe. Through its 4 O, Fe shares corners with 12 Cu.", "The relaxed crystal is itself among the listed phases, one from Alexandria.", "The Fe ions lie on a symmetry axis and, by a rough count from the net moment, may have their d level partly filled. Uniform strains that split it led to no clearly lower state, but no run started from a Jahn–Teller distortion that alternates from ion to ion. So r²SCAN+U could have missed a gap that needs such a distortion, or an order of the orbitals or charges.", "Occupations of the d shells' natural orbitals, out of 1 for each spin, with U = 2.5 eV on Fe: Fe, majority 0.99 × 3, 0.98 × 2 and minority 0.23, 0.21 × 2, 0.16, 0.09.", "The electrons with a U may settle in several states, and this is the lowest that a search found in this cell.", "The crystal comes out as a metal with its U, which suits insulators: a U favours moments, and an order of charges or orbitals that would open a gap can be missed."]}, "run_times": {"relaxation_and_ground_state": ["The learned potential PET-OMat, first guess at the structure, which DFT may not use (14 atoms): 14 s on 4 vCPUs (Intel Xeon).", "r²SCAN+U single point, 16 runs (14 atoms): from 8 s (75 k-points, spin-polarised, light settings) to 22 s (147 k-points, spin-polarised, light settings) on 4 vCPUs (AMD EPYC), summing to 3.3 min.", "r²SCAN+U single point, 7 runs (spin-polarised): from 8 s (14 atoms, 147 k-points, light settings) to 22 s (28 atoms, 64 k-points, light settings) on 16 vCPUs (AMD EPYC), summing to 1.8 min.", "r²SCAN+U search for the lowest filling of the orbitals, 2 runs (14 atoms, 16 k-points, spin-polarised, light settings): 9 to 14 s each on 4 vCPUs (AMD EPYC).", "r²SCAN+U relaxation, 4 runs (spin-polarised): from 16 s (14 atoms, 245 k-points, 6 steps) to 1.8 min (28 atoms, 300 k-points, 7 steps) on 16 vCPUs (AMD EPYC), summing to 4.3 min.", "r²SCAN+U single point with band energies, 3 runs (14 atoms, 600 k-points, spin-polarised): from 13 s (bands at 23 k-points) to 23 s (bands at 153 k-points) on 16 vCPUs (AMD EPYC), summing to 49 s.", "Together these used 2.1 vCPU-hours."]}}